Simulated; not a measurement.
{"formula": "CrP4", "space_group": "C2/c", "property": "relaxed structure and ground state", "method": {"name": "revPBE+D3", "program": "dft", "in_general": "The crystal is relaxed with density functional theory in a plane-wave PAW code, using revPBE+D3, with spin. That is revPBE, a GGA functional, with the D3(BJ) correction for dispersion forces. DFT starts from a learned potential's guess (PET-MAD or PET-OMat) where that lies near the starting structure, and from the starting structure too where the guess goes far. A few collinear magnetic orders are tried wherever a moment survives, and the relaxation keeps the starting symmetry unless such an order lowers it. All this is at 0 K, for perfectly ordered crystals, without zero-point energy, spin–orbit coupling or a Hubbard U."}, "values": {"volume_Å3_per_atom": 14.04, "density_g_per_cm3": 4.16, "formation_energy_eV_per_atom": -0.417, "band_gap_eV": 0.0, "magnetic_order": "none"}, "structure": {"cell": {"a": 5.109, "b": 10.552, "c": 5.538, "beta": 109.9}, "sites": [["Cr", "4e", 0, 0.0572, 0.25], ["P", "8f", 0.2265, 0.2853, 0.807], ["P", "8f", 0.2266, 0.4082, 0.3252]], "relaxed_in": "revPBE+D3", "starting_structure": "a calculated one from the Materials Project", "before_relaxation": {"space_group": "C2/c", "cell": {"a": 5.174, "b": 10.696, "c": 5.725, "beta": 110.62}, "sites": [["Cr", "4e", 0, 0.061, 0.25], ["P", "8f", 0.2263, 0.2801, 0.8097], ["P", "8f", 0.2274, 0.4114, 0.3226]]}}, "notes_on_the_results": {"notes": ["Relaxed CrP₄: space group C2/c, 10 atoms in the primitive cell, 14.04 Å³ per atom, 4.16 g/cm³", "Neighbours: Cr has 6 P (2 at 2.23, 2 at 2.26 and 2 at 2.32 Å) and 2 Cr at 3.02 Å [CrP₆ octahedron, angles 81 to 97°]. P1 has 3 P (1 at 2.18, 1 at 2.20 and 1 at 2.21 Å) and 1 Cr at 2.26 Å. P2 has 2 P at 2.18 and 2.21 Å and 2 Cr at 2.23 and 2.32 Å.", "Formation energy: −0.417 eV per atom, from antiferromagnetic bcc Cr (space group Im-3m) and black P (space group Cmce; measured enthalpies usually start from red P or else from white P, which lies higher).", "Magnetism: no moments. No lower state came from starting with parallel or opposed spins.", "Band gap (revPBE+D3): none, as the valence and conduction bands overlap, by at least 0.16 eV. The density of states at the Fermi level, averaged over about 0.1 eV, is 0.09 per eV per atom."]}, "run_times": {"this_calculation": ["revPBE+D3 single point, 12 runs (10 atoms): from 7 s (288 k-points) to 19 s (240 k-points, spin-polarised, light settings) on 4 vCPUs (AMD EPYC), summing to 2.2 min.", "revPBE+D3 single point, 10 runs (20 atoms, spin-polarised, light settings): from 7 s to 24 s (both of those: 120 k-points) on 16 vCPUs, summing to 1.9 min.", "revPBE+D3 relaxation (10 atoms, 120 k-points, 7 steps): 17 s on 4 vCPUs (AMD EPYC).", "revPBE+D3 relaxation, 2 runs (20 atoms, 126 k-points, spin-polarised, 8 steps): 14 to 27 s each on 16 vCPUs.", "revPBE+D3 single point with band energies, 2 runs (10 atoms, 360 k-points): 12 s (bands at 452 k-points) and 21 s (bands at 1,620 k-points) on 16 vCPUs.", "revPBE+D3 single point with band energies, 2 runs (10 atoms, 360 k-points): 8 s (bands at 30 k-points) and 9 s (bands at 26 k-points) on 4 vCPUs (AMD EPYC).", "s-dftd3, D3 dispersion energies at several volumes (10 atoms): 2 s on 4 vCPUs (AMD EPYC).", "Together these used 62 vCPU-minutes."]}}